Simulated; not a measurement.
{"material": "Mo₂N on GaN(10-10)", "family": "contacts to nitride semiconductors", "design": {"semiconductor": "GaN", "face": "(10-10)", "contact": "Mo2N"}, "name": "Mo₂N on GaN(10-10)", "semiconductor": "GaN", "semiconductor_face": "(10-10)", "contact": "Mo2N", "contact_structure": "relaxed from COD 1541975", "contact_space_group": "I4_1/amd", "spin": "none, so any magnetic order is left out", "terminating_element": null, "segregated_element": null, "method": "Periodic cells of alternating semiconductor and contact, each with two interfaces and its own orientation of the contact, which takes the strain. The learned potential PET-MAD chose each cell's endings and arrangement. Our DFT code then relaxed all but the semiconductor's middle in r²SCAN (PAW, 480 eV). A barrier joins r²SCAN's Fermi level to the bulk's HSE06 band edges through the electrostatic potential in that middle, with spin–orbit coupling in the valence edge. It and the interface energy are means of the cell's two interfaces. The interface energy is against the bulk semiconductor and the strained contact, whose strain energy is the learned potential's, at the chemical potentials given, which are in the middle of any range that is left free, and against the pure element for any added atoms. That with no reservoir has each cell at the potentials that favour it least, of those that the two crystals allow. A relaxation has settled once its forces are under 0.12 eV/Å and the next step promises under 0.03 eV, or once they are under 0.35 eV/Å and two steps have gained under 0.03 eV.", "check_against_measurements": {"summary": "This method failed its comparison with measurements on such contacts. Against published electron barriers of 13 contacts on GaN and AlN, it was 1.16 eV off (root mean square), though studies of n-type and p-type layers differ by more than that among themselves. Within one study, the difference between two contacts was 1.00 eV off, which is worse than the 0.42 eV of predicting none. AlGaN₂, BN, most compounds and interface energies are unchecked. That comparison came before the search was made to favour stoichiometric faces, and a rerun of most of its cases was still worse than predicting none. The calculated gaps of GaN and AlN are 3.15 and 5.61 eV, against a measured 3.43 (Liu et al., MRS Proceedings) and 6.02 (Physical Review B 82, 075208, 2010). So these values are this method's, and aren't known to be a real contact's.", "properties": {}}, "notes": ["with one cell, the barrier is that of the arrangement found, and another search could give a different one", "every interface is clean and at 0 K; the search lets the outer 3 to 4 Å of each crystal mix, which for a reactive metal can take up most or all of the contact, as that may be only 11 Å thick", "the search is short and can miss the lowest arrangement, and the barriers have no image lowering or band bending", "the k-mesh is shifted to leave out the zone's centre, so states at a band's very edge aren't sampled; a negative barrier means that the Fermi level lies in the band, and its size is rough", "VASP supplied the band edges' small steps from the k-mesh to the true extrema, and the spin–orbit shift"], "caution": "Some of these results are doubtful; see the notes after them.", "electron_barrier_eV": 0.21, "hole_barrier_eV": 2.95, "hse06_band_gap_eV": 3.15, "interface_energy_J_per_m2": 2.02, "interface_energy_with_no_reservoir_J_per_m2": 2.26, "values_are": "means over the cells", "cells_without_a_result": 0, "barrier_standard_error_eV": 0.27, "barrier_standard_error_is": "from the 0.27 eV by which such a contact's cells usually scatter", "chemical_potentials_against_the_elements_eV": {"Ga": -0.83, "N": -0.48, "Mo": -0.24}, "cells": [{"contact_face": "(112)", "contact_strains_percent": [6.0, 4.4], "area_angstrom2": 33.1, "formula": "Ga32Mo24N46", "electron_barrier_eV": 0.21, "hole_barrier_eV": 2.95, "interface_energy_J_per_m2": 2.02, "rough_electron_barriers_at_the_semiconductors_upper_and_lower_faces_from_the_field_in_its_middle_eV": [0.29, 0.13], "k_mesh": [6, 4, 1], "largest_force_eV_per_angstrom": 0.106, "relaxation_settled": true, "thickest_mixed_layer_angstrom": 0.0, "contact_atoms": 35, "contact_atoms_over_3.6_angstrom_from_the_semiconductors": 19, "structure_from_the_learned_potential": {"lattice_angstrom": [[0.0, 5.194, 0.0], [-6.377, 0.0, 0.0], [0.078, 1.391, 36.057]], "species": ["Mo", "Mo", "Mo", "Mo", "N", "N", "Mo", "Mo", "Mo", "Mo", "N", "N", "N", "N", "Ga", "Ga", "Ga", "Ga", "N", "N", "N", "N", "Ga", "Ga", "Ga", "N", "Ga", "N", "Ga", "N", "Ga", "N", "Ga", "N", "Ga", "N", "Ga", "N", "Ga", "N", "Ga", "N", "Ga", "N", "Ga", "N", "Ga", "N", "Ga", "N", "Ga", "N", "Ga", "N", "Ga", "N", "Ga", "Ga", "N", "N", "N", "N", "Ga", "Ga", "Ga", "Ga", "N", "N", "N", "N", "Ga", "Ga", "Ga", "Ga", "N", "N", "N", "N", "Mo", "Mo", "Mo", "Mo", "N", "N", "Mo", "Mo", "Mo", "Mo", "N", "N", "Mo", "Mo", "Mo", "Mo", "N", "N", "Mo", "Mo", "Mo", "Mo", "N", "N"], "cartesian_positions_angstrom": [[-4.838, 2.548, -13.299], [-3.201, 4.942, -13.177], [-0.022, 4.833, -13.225], [-1.622, 2.189, -13.198], [-4.813, 0.811, -12.212], [-3.174, 3.204, -12.037], [-3.088, 1.226, -11.017], [-1.485, 4.164, -11.011], [-0.124, 1.278, -11.013], [-4.903, 4.2, -11.012], [-4.829, 2.364, -9.875], [-1.593, 2.31, -9.817], [-3.139, 4.926, -9.563], [-0.019, 4.926, -9.552], [-3.218, 3.01, -9.007], [-0.006, 2.967, -8.94], [-3.176, 5.219, -7.481], [-6.375, 5.217, -7.46], [-3.194, 3.276, -7.177], [-0.002, 3.282, -7.134], [-4.775, 0.655, -6.564], [-1.592, 0.656, -6.554], [-1.607, 2.589, -6.356], [-4.775, 2.587, -6.352], [-4.781, 0.0, -4.614], [-4.782, 3.244, -4.566], [-1.594, 0.0, -4.612], [-1.597, 3.244, -4.567], [0.0, 2.599, -3.682], [0.0, 0.642, -3.682], [-3.188, 2.599, -3.682], [-3.188, 0.642, -3.682], [-3.188, 0.002, -1.841], [-3.188, 3.239, -1.841], [0.0, 0.002, -1.841], [0.0, 3.239, -1.841], [-4.783, 2.599, -0.92], [-4.783, 0.642, -0.92], [-1.594, 2.599, -0.92], [-1.594, 0.642, -0.92], [-1.594, 0.002, 0.92], [-1.594, 3.239, 0.92], [-4.783, 0.002, 0.92], [-4.783, 3.239, 0.92], [-3.188, 2.599, 1.841], [-3.188, 0.642, 1.841], [0.0, 2.599, 1.841], [0.0, 0.642, 1.841], [0.0, 0.002, 3.682], [0.0, 3.239, 3.682], [-3.188, 0.002, 3.682], [-3.188, 3.239, 3.682], [-1.594, 2.601, 4.6], [-1.594, 0.646, 4.592], [-4.782, 2.601, 4.598], [-4.783, 0.647, 4.587], [-4.782, 5.192, 6.394], [-1.592, 5.193, 6.401], [-4.782, 3.238, 6.472], [-1.595, 3.237, 6.476], [-3.191, 0.643, 7.306], [-6.372, 0.642, 7.308], [-6.376, 2.594, 7.385], [-3.19, 2.595, 7.388], [-3.194, 5.177, 9.088], [-6.362, 5.176, 9.093], [-6.375, 3.228, 9.293], [-3.197, 3.229, 9.303], [-1.59, 0.66, 9.942], [-4.776, 0.641, 9.993], [-1.595, 2.596, 10.231], [-4.791, 2.582, 10.258], [-1.593, 5.134, 11.642], [-4.75, 5.103, 11.707], [-1.581, 3.243, 12.222], [-4.82, 3.228, 12.225], [-0.005, 0.588, 12.592], [-3.139, 0.541, 12.646], [-3.068, 3.913, 13.738], [-1.463, 1.629, 13.734], [-0.107, 3.943, 13.735], [-4.876, 1.683, 13.732], [-4.802, 4.908, 14.764], [-3.153, 2.107, 14.939], [-4.765, 3.161, 15.899], [-3.116, 0.37, 16.021], [-1.567, 3.275, 15.949], [-6.341, 0.74, 15.915], [-6.304, 4.143, 17.105], [-1.622, 1.5, 17.134], [-1.568, 4.951, 18.301], [-6.322, 2.357, 18.279], [-4.793, 5.275, 18.229], [-3.15, 2.58, 18.329], [-3.093, 0.797, 19.418], [-4.801, 3.508, 19.358], [-4.74, 1.726, 20.453], [-3.093, 4.228, 20.553], [-1.562, 1.95, 20.501], [-6.317, 4.547, 20.483], [-6.27, 2.802, 21.644], [-1.586, 0.166, 21.669]]}, "structure_relaxed_in_r2scan": {"lattice_angstrom": [[0.0, 5.194, 0.0], [-6.377, 0.0, 0.0], [0.114, 1.34, 36.06]], "species": ["Mo", "Mo", "Mo", "Mo", "N", "N", "Mo", "Mo", "Mo", "Mo", "N", "N", "N", "N", "Ga", "Ga", "Ga", "Ga", "N", "N", "N", "N", "Ga", "Ga", "Ga", "N", "Ga", "N", "Ga", "N", "Ga", "N", "Ga", "N", "Ga", "N", "Ga", "N", "Ga", "N", "Ga", "N", "Ga", "N", "Ga", "N", "Ga", "N", "Ga", "N", "Ga", "N", "Ga", "N", "Ga", "N", "Ga", "Ga", "N", "N", "N", "N", "Ga", "Ga", "Ga", "Ga", "N", "N", "N", "N", "Ga", "Ga", "Ga", "Ga", "N", "N", "N", "N", "Mo", "Mo", "Mo", "Mo", "N", "N", "Mo", "Mo", "Mo", "Mo", "N", "N", "Mo", "Mo", "Mo", "Mo", "N", "N", "Mo", "Mo", "Mo", "Mo", "N", "N"], "cartesian_positions_angstrom": [[-4.926, 2.6, -13.263], [-3.257, 4.912, -13.183], [-0.132, 4.822, -13.235], [-1.637, 2.192, -13.168], [-4.852, 0.826, -12.217], [-3.185, 3.17, -12.018], [-3.166, 1.198, -11.021], [-1.481, 4.175, -10.987], [-0.191, 1.317, -11.02], [-4.841, 4.252, -10.974], [-4.825, 2.356, -9.852], [-1.605, 2.327, -9.781], [-3.144, 4.927, -9.518], [-0.004, 4.941, -9.542], [-3.233, 2.988, -9.005], [0.004, 2.965, -8.955], [-3.175, 5.224, -7.487], [-6.373, 5.231, -7.477], [-3.195, 3.282, -7.161], [-0.001, 3.295, -7.131], [-4.776, 0.664, -6.53], [-1.59, 0.664, -6.523], [-1.604, 2.598, -6.361], [-4.779, 2.596, -6.353], [-4.782, 0.004, -4.632], [-4.782, 3.249, -4.548], [-1.594, 0.003, -4.629], [-1.596, 3.247, -4.553], [0.0, 2.599, -3.682], [0.0, 0.642, -3.682], [-3.188, 2.599, -3.682], [-3.188, 0.642, -3.682], [-3.188, 0.002, -1.841], [-3.188, 3.239, -1.841], [0.0, 0.002, -1.841], [0.0, 3.239, -1.841], [-4.783, 2.599, -0.92], [-4.783, 0.642, -0.92], [-1.594, 2.599, -0.92], [-1.594, 0.642, -0.92], [-1.594, 0.002, 0.92], [-1.594, 3.239, 0.92], [-4.783, 0.002, 0.92], [-4.783, 3.239, 0.92], [-3.188, 2.599, 1.841], [-3.188, 0.642, 1.841], [0.0, 2.599, 1.841], [0.0, 0.642, 1.841], [0.0, 0.002, 3.682], [0.0, 3.239, 3.682], [-3.188, 0.002, 3.682], [-3.188, 3.239, 3.682], [-1.594, 2.598, 4.61], [-1.594, 0.643, 4.584], [-4.783, 2.599, 4.61], [-4.783, 0.644, 4.58], [-4.783, 5.197, 6.403], [-1.593, 5.195, 6.409], [-4.784, 3.242, 6.464], [-1.595, 3.239, 6.464], [-3.19, 0.652, 7.291], [-6.374, 0.647, 7.299], [-6.378, 2.598, 7.401], [-3.191, 2.602, 7.403], [-3.193, 5.189, 9.092], [-6.367, 5.182, 9.103], [-6.379, 3.23, 9.277], [-3.196, 3.239, 9.28], [-1.592, 0.673, 9.925], [-4.778, 0.654, 9.966], [-1.6, 2.597, 10.257], [-4.789, 2.588, 10.266], [-1.61, 5.114, 11.641], [-4.744, 5.104, 11.702], [-1.604, 3.213, 12.205], [-4.811, 3.211, 12.179], [-0.0, 0.532, 12.56], [-3.142, 0.506, 12.628], [-3.146, 3.831, 13.703], [-1.404, 1.529, 13.759], [-0.124, 3.893, 13.717], [-4.815, 1.672, 13.74], [-4.795, 4.904, 14.743], [-3.121, 2.062, 14.949], [-4.702, 3.162, 15.908], [-3.045, 0.284, 15.989], [-1.473, 3.254, 15.962], [-6.374, 0.682, 15.866], [-6.29, 4.118, 17.128], [-1.627, 1.446, 17.111], [-1.529, 4.934, 18.331], [-6.381, 2.334, 18.323], [-4.67, 5.088, 18.277], [-3.051, 2.685, 18.23], [-3.095, 0.914, 19.405], [-4.769, 3.304, 19.387], [-4.817, 1.533, 20.562], [-3.2, 4.325, 20.51], [-1.49, 1.888, 20.465], [-6.335, 4.476, 20.461], [-6.232, 2.775, 21.684], [-1.57, 0.107, 21.662]]}}], "notes_on_the_results": {"notes": ["at electron barriers under 0.29 eV the Fermi level is inside r²SCAN's own conduction band, whose electrons may hold the barrier up", "the search could add or remove atoms at the chemical potentials given, as if from a reservoir, and the interface energy includes what that gained; had the two crystals been their only source, with pure elements left over, the same cells would give 2.26 J/m², or less if those elements reacted in turn", "the learned potential has this contact's own cell up to 4% from r²SCAN's, so its choice of cells, and the strain energy that the interface energy rests on, are less sure"]}, "run_times": ["structure search with the learned potential PET-MAD (102 atoms): 644 s on 16 vCPUs (AMD EPYC).", "r²SCAN relaxation in our DFT code (102 atoms): 286 s on 16 vCPUs (Intel Xeon).", "r²SCAN single point in our DFT code (102 atoms): 261 s on 16 vCPUs (AMD EPYC)."]}